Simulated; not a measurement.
{"formula": "BaRu2Ge2", "space_group": "Fddd", "property": "dilute substitutional solute", "of": {"solute": "Mg"}, "method": {"name": "r²SCAN supercell, relaxed in a fixed cell and corrected for its strain", "program": "dft", "known_error": "In pure non-magnetic metals, plain r²SCAN missed 22 measured heats of solution by 0.13 eV on average and up to 0.5, 32 changes of volume by 0.6 Å³ and up to 3.8, with transition metals' the worst, and 18 bindings with a vacancy by 0.07 eV and up to 0.2, and all three heats at saturation were 0.3 to 0.7 eV too high; no compound was checked."}, "notes": ["One atom of Mg took the place of one of Ba or Ru or Ge in a supercell of 60 atoms that repeats every 10.6 Å, and the atoms were relaxed in the fixed cell. Each of three unlike sites was calculated."], "caution": "Some of these results are doubtful; see the notes after them.", "structure": {"origin_choice": 2, "cell": {"a": 6.479, "b": 10.573, "c": 12.61}, "sites": [["Ba", "8a", 0.125, 0.125, 0.125], ["Ru", "16g", 0.125, 0.125, 0.5012], ["Ge", "16f", 0.125, 0.4487, 0.125]], "relaxed_in": "r²SCAN", "starting_structure": "a calculated one from the Materials Project"}, "values": {"replaces": "Ba", "heat_of_solution_from_its_element_eV": 0.73, "chemical_potential_of_the_replaced_atom_for_that_heat_from_its_element_eV": -1.6, "heat_of_solution_at_saturation_eV": 1.3, "change_of_volume_Å3_per_solute_atom": -8.3}, "ground_state": {"method": "r²SCAN", "program": "dft", "energy_above_hull_meV_per_atom": 0, "magnetic_order": "none"}, "notes_on_the_results": {"notes": ["Its heat of solution on Ba is 0.73 eV, counted from hcp Mg (space group P6_3/mmc). That is for the growth of the host that favours the solute most, with a chemical potential, counted from the element at 0 K, of −1.60 eV for Ba, in equilibrium with elemental Ru and solid Ru₂Ge₃ from the Materials Project. The heat would be 0.90 eV on Ru and 1.37 eV on Ge, in the growth that favours each. So those differences needn't be site preferences. The Mg prefers the site of Ba to that of Ru by 0.57 eV where the host is grown poorest in Ba, the site of Ru to that of Ba by 0.10 eV where it is poorest in Ru, and the site of Ru to that of Ge by 0.07 eV where it is poorest in Ge. At saturation the heat on Ba is 1.30 eV, with chemical potentials, counted from the elements at 0 K, of −0.57 eV for Mg and −1.60 eV for Ba, in equilibrium with elemental Ru, solid Ru₂Ge₃ from the Materials Project and solid MgRuGe from OQMD. That heat depends on how stable solid MgRuGe really is, for which only a predicted structure was used. The higher the heat at saturation, the less dissolves.", "With the Mg on Ba, relaxing moves the nearest atoms: 10 Ge by 0.02 Å inwards on average; 8 Ru by 0.04 Å inwards on average. The Mg ends 0.78 Å off the site, and as nearest neighbours has 4 Ru at 2.86 to 3.20 Å and 5 Ge at 3.08 to 3.36 Å. By the cell's stress and the host's bulk modulus, each atom of Mg would shrink the crystal by 8.3 Å³, or 38% of a mean atom's volume. For the fixed cell's strain, 0.01 eV has been taken off its energy there. This state has no moments, and no run started with one on the solute.", "On Ru the Mg would change the volume by +9.4 Å³, and has 4 Ge at 2.58 Å and 1 Ru at 2.97 Å. On Ge it would change the volume by +6.8 Å³, and has 4 Ru at 2.57 Å.", "No site between the atoms was calculated. Each cell was relaxed again after the Mg had been pushed 0.3 Å off its place, so that no symmetry could hold it. That lowered the cell's energy by 0.11 eV for the lone Mg on Ba, and the results above are for that form. A lower form may still have been missed. Zero-point motion and the entropy of vibrations are left out."]}, "run_times": {"this_property": ["Choice of a supercell: 2 s on 16 vCPUs (AMD EPYC).", "r²SCAN single point, 11 runs: from 46 s (10 atoms, 720 k-points) to 6.6 min (60 atoms, 120 k-points) on 16 vCPUs (AMD EPYC), summing to 29 min.", "r²SCAN relaxation in a fixed cell, 10 runs (60 atoms, 16 k-points): from 38 s (4 steps) to 97 s (6 steps) on 16 vCPUs (AMD EPYC), summing to 12 min.", "Together these used 11 vCPU-hours.", "Its runs, timed or not, include those on the perfect crystal, but not any shared ones behind its elements' energies and its competing phases."]}}